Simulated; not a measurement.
{"formula": "CeSF", "space_group": "P4/nmm", "property": "magnetic ordering temperature, exchange couplings and magnons", "method": {"name": "r²SCAN fit to collinear orders' energies, with a classical Monte Carlo", "program": "The DFT code and UppASD 6.0.2", "known_error": "Our tests had too few crystals with such spins to give its error."}, "notes": ["These values belong to the calculated collinear order, which may well not be the real one, and another order would have others.", "The couplings are from the energies of collinear orders, with the relaxed crystal held. 23 runs were made, in cells of up to 24 atoms. The k-meshes have 48 to 150 points. The order's distortion, which is averaged out of the structure, is left out of these runs too. It lowers the calculated order, so the model can understate that order's stability and its ordering temperature.", "The Curie–Weiss temperature is much rougher than an ordering temperature, and can have the wrong sign where couplings compete.", "With the same couplings, quantum spins S would have mean-field and Curie–Weiss temperatures (S + 1)/S times as large as these classical ones.", "The remaining notes are on the crystal's structure and ground state.", "r²SCAN leaves the 4f electron of trivalent Ce at the Fermi level, which can make an insulator a metal. A partly filled 4f shell has several states in r²SCAN, and a calculation can end in one that is up to 0.1 eV per atom above the lowest.", "Beside the open 4f shell of trivalent Ce, Eu or Yb, the gap in r²SCAN usually opens at the 4f levels, and was 4 to 8 times too narrow in our tests on five oxides.", "r²SCAN can choose the wrong magnetic order, or give one to a crystal that really has none."], "caution": "Some of these results are doubtful; see the notes after them.", "structure": {"origin_choice": 2, "cell": {"a": 3.993, "c": 6.96}, "sites": [["Ce", "2c", 0.25, 0.25, 0.2303], ["S", "2c", 0.25, 0.25, 0.6501], ["F", "2a", 0.75, 0.25, 0]], "relaxed_in": "r²SCAN", "starting_structure": "a measured one from the Crystallography Open Database"}, "values": {"curie_temperature_K": null}, "ground_state": {"method": "r²SCAN", "program": "dft", "energy_above_hull_meV_per_atom": 0, "magnetic_order": "ferromagnetic", "kind_of_order_is_decided_in_this_method": false}, "notes_on_the_results": {"notes": ["The fit is too poor for any of the figures below to be given as a value. Such a misfit comes from couplings of more than two spins, from orbitals that are filled differently in different orders, or from longer couplings than could be fitted.", "They are fitted to E = −Σ J e·e over pairs of unit vectors, so a positive J favours parallel spins. There are 7 couplings, out to 7.3 Å, which take in those of longer bonds. Of the couplings, 5 are too small to tell from none, and taken as none. The fit misses the energies by 32 meV per spin, where those energies span 300 meV per spin. The spins are Ce 1.0 μB, by the orders' net moments. Spin–orbit coupling is left out, and the functional describes the f moments of Ce badly, so what follows may be far from the truth.", "The chief couplings in meV, each with the first atom's number of such neighbours: Ce–Ce −59.1 (4 at 3.99 Å), +32.8 (4 at 5.65 Å).", "All of one atom's couplings add up to: Ce −105 meV.", "Cooled in UppASD, the model ends in a spiral or canted state, 240 meV per spin below this order. In that state the Ce–Ce pairs at 3.99 Å that are parallel in this order have a mean cosine of −1.00.", "In a classical Monte Carlo (UppASD) the cooled state orders at 747 K, against 1420 K in mean field. That state isn't the collinear order that was calculated. In one direction its order has next to no stiffness, since its layers or chains are hardly coupled or since couplings cancel, and a lone layer or chain of such spins never quite orders. So the Monte Carlo's figure is only an estimate: the temperature at which the order spreads across the finite sample that was simulated, or across one of its layers. Whether and where the real crystal orders would depend on its anisotropy and on quantum fluctuations, which are left out. The Curie–Weiss temperature is −407 K.", "The remaining notes are on the crystal's structure and ground state.", "The magnetic order is undecided, since the lowest states are too close to rank with confidence.", "The gap depends on the order: in r²SCAN and on the same k-points, another state, with opposed spins and no net moment, has a gap that is 0.11 eV wider.", "A distortion to a lower symmetry strains the crystal by up to 0.3%, which is averaged out in the structure that is given."]}, "run_times": {"this_property": ["r²SCAN single point, 13 runs (spin-polarised): from 20 s (6 atoms, 150 k-points) to 4.2 min (12 atoms, 96 k-points) on 4 vCPUs (AMD EPYC), summing to 21 min.", "r²SCAN single point, 10 runs (24 atoms, spin-polarised): from 45 s to 4.2 min (both of those: 48 k-points) on 16 vCPUs (AMD EPYC), summing to 20 min.", "UppASD, classical Heisenberg Monte Carlo temperature scan with the model's ground state (2 spins and 8 couplings per cell, supercells of some thousands of spins): 59 s on 16 vCPUs (AMD EPYC).", "Together these used 7.0 vCPU-hours."]}}